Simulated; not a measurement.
{"formula": "Sr3RuN3", "space_group": "Cmcm", "property": "band gap and magnetic moments under pressure", "method": {"name": "r²SCAN, from cells of slightly less and more volume with the shape and atoms relaxed, at 0 K", "program": "dft", "known_error": "In our tests of r²SCAN on nine mostly stiff crystals without moments, the gap's dE/d ln V was on average 1.0 eV from the measured one and its dE/dP 7 meV per GPa, though a soft crystal's error per GPa can be many times that, and those tests say nothing of a magnet's slopes."}, "notes": ["The remaining notes are on the crystal's structure and ground state.", "r²SCAN can choose the wrong magnetic order, or give one to a crystal that really has none."], "caution": "The crystal's structure or ground state is in some doubt; see the notes after the results.", "values": {"gap_slope_with_pressure_meV_per_GPa": -17.3, "gap_slope_with_log_volume_eV": 1.36, "least_direct_gap_slope_with_log_volume_eV": 1.24, "log_moment_slope_with_log_volume": 0.5, "hydrostatic_bulk_modulus_GPa": 78.8}, "structure": {"cell": {"a": 8.849, "b": 10.809, "c": 5.374}, "sites": [["Sr", "4c", 0, 0.1075, 0.25], ["Sr", "8g", 0.2093, 0.382, 0.25], ["Ru", "4c", 0, 0.6953, 0.25], ["N", "4c", 0, 0.8755, 0.25], ["N", "8g", 0.1939, 0.628, 0.25]], "relaxed_in": "r²SCAN", "starting_structure": "a calculated one from the Alexandria database"}, "ground_state": {"method": "r²SCAN", "program": "dft", "energy_above_hull_meV_per_atom": 0, "band_gap_eV": 0.15, "magnetic_order": "antiferromagnetic"}, "notes_on_the_results": {"notes": ["With 1% less and more volume (steps of 0.01 in ln V), and the shape and atoms relaxed, in the same magnetic order, the pressure changes by +0.81 and −0.77 GPa, which is a bulk modulus of 78.8 GPa. Each 1% of volume changes a by 0.33%, b by 0.36% and c by 0.31%.", "The r²SCAN gap changes by −14 meV when squeezed and by +13 meV when stretched, so dE/d ln V is 1.36 eV and dE/dP is −17.3 meV per GPa.", "The least direct gap changes by −13 meV when squeezed and by +12 meV when stretched, so its dE/d ln V is 1.24 eV and its dE/dP is −15.8 meV per GPa.", "The integral of the spin density's size, which is 0.16 μB per atom, changes by −0.50% when squeezed and by +0.49% when stretched, so d ln m/d ln V is 0.50.", "The remaining notes are on the crystal's structure and ground state.", "Calculated moments can open a gap as narrow as this crystal's in one that is really a metal, as r²SCAN's do in TaSe₂, though a real gap may also be wider.", "The ground state leaves out spin–orbit coupling, which is strong on Ru, and can change or remove the moments, and with them the order and any gap."]}, "run_times": {"this_property": ["r²SCAN relaxation in a fixed cell, 6 runs (14 atoms, 180 k-points, spin-polarised): from 17 s (1 step) to 44 s (5 steps) on 16 vCPUs (AMD EPYC), summing to 3.2 min.", "r²SCAN single point with band energies, 3 runs (14 atoms, 180 k-points, bands at 91 k-points, spin-polarised): 27 to 36 s each on 16 vCPUs (AMD EPYC), summing to 97 s.", "Together these used 77 vCPU-minutes."]}}